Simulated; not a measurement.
{"formula": "AgGaO2", "space_group": "R-3m", "property": "the elastic constants, and the bulk, shear and Young's moduli", "method": {"name": "small strains, starting from the crystal as relaxed in RPBE", "program": "our DFT code", "run_in": "RPBE", "as_run": ["Our DFT code strained the relaxed crystal, in RPBE."], "in_general": "The cell is strained slightly along each independent direction, its atoms are relaxed, and the elastic constants are read from the stresses, in the ground state's own method and magnetic order. The moduli are Hill's means for a dense polycrystal at 0 K. They say how a perfect crystal gives at first, and nothing of when it yields or breaks. Our DFT code, VASP or ABINIT gives the forces and stresses, and our own scripts fit the constants to them. Outside our DFT code they also relax the atoms, and they correct VASP's stress for its cutoff."}, "notes": ["Our DFT code strained the relaxed crystal, in RPBE."], "caution": "Some of these results are doubtful; see the notes after them.", "values": {"bulk_modulus_in_GPa": 122, "shear_modulus_in_GPa": 43, "Young's_modulus_in_GPa": 116}, "structure": {"cell": {"a": 3.07, "c": 18.973}, "sites": [["Ag", "3a", 0, 0, 0], ["Ga", "3b", 0, 0, 0.5], ["O", "6c", 0, 0, 0.1131]], "relaxed_in": "RPBE", "starting_structure": "a calculated one from the Open Quantum Materials Database"}, "notes_on_the_results": {"notes": ["Elastic constants in GPa (atoms relaxed under strains of about 1%, x along a and y in the plane of a and b): C₁₁ = 199, C₁₂ = 73.9, C₁₃ = 56.9, C₃₃ = 342, C₄₄ = 16.6, C₁₄ = 3.9.", "A polycrystal, by Hill's mean: bulk modulus 122 GPa, shear modulus 43.3 GPa, Young's modulus 116 GPa, Poisson's ratio 0.34. The crystal is so anisotropic that the mean is only a rough guide, since Reuss's and Voigt's bounds put the shear modulus between 30.6 and 56.0 GPa."]}, "run_times": {"this_calculation": ["Our DFT code, RPBE relaxation in a fixed cell for the elastic constants, 2 runs (4 atoms, 1,323 k-points, 3 steps): 5 to 7 s each on 16 vCPUs.", "Our DFT code, RPBE relaxation in a fixed cell for the elastic constants, 2 runs (4 atoms, 1,323 k-points, 3 steps): 12 s each on 4 vCPUs (AMD EPYC).", "Together these used 4.8 vCPU-minutes."]}}